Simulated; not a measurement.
{"film": "amorphous In–Zn oxide (In:Zn = 1:1)", "defect": "one added H", "method": "Plane-wave PAW DFT in VASP 6.6.1, with the potentials In_d, Ga_d_GW, Zn, O and H, at 450 eV, in a periodic amorphous cell of about 72 metal atoms, made self-consistent at the one k-point (¼, ¼, ¼). Each run begins with a rough one in PBEsol, which in a charged cell gives a BRMIX warning, as it starts from neutral atoms. Every run is a single point at a structure that r²SCAN relaxed in our DFT code, in a cell that a learned potential had quenched. A defect's structure is a minimum from a search about one site. It needn't be the lowest there, nor its charge the stable one. The cell has one defect for about 100 O, and a uniform background cancels any charge. Its O are matched to the perfect film's by the least movement, which also names any vacant site, and a distance from the defect is from the nearest of that site and its H. r²SCAN and LAK are meta-GGAs, and HSE06 is a screened hybrid. A shift is a core electron's binding energy, as XPS sees it, less its element's mean in the perfect cell. An initial-state shift has no hole, and is that of the depth of r²SCAN's 1s level, for the metals too. A shift with the hole comes from the cost in total energy of taking an electron from one atom's O 1s, In 3d, Ga 2p or Zn 2p shell and out of the cell, while the valence electrons relax, without spin, and the atoms and the other core electrons are held. That cost less the 1s level's depth is set against its mean over eight O, or two atoms of that metal, drawn at random from the perfect cell, and the difference is added to the initial-state shift. A defect's cell is aligned with the perfect one on the levels of the half of the atoms that lie furthest from the defect. The atoms described are any hydroxyl's O, the nearest metal to any H on metal and, where electrons are trapped, the nearby metal or pair of metals whose spheres gain most s electrons in r²SCAN. Beside an H, those must also match the metals that hold the electrons in our DFT code. If that leaves no O or no metal, the most changed one is added, which is that within 4 Å whose 1s level the defect moves most, up or down. In, Ga and Zn count as bonded to O within 2.65, 2.35 and 2.5 Å, and to H within 2.45, 2.2 and 2.25, and H to O within 1.3.", "film's_making": "The film is modelled by 7 cubic, periodic and stoichiometric cells of 162 atoms, with no surface and no hydrogen of their own. A learned potential cooled each from a melt, at 10 K/ps from 1,900 to 700 K, at no pressure. 5 more of this film's cells were dropped for beginning to crystallise. r²SCAN relaxed the cells to zero pressure, though a cube keeps a shear stress of about 1 GPa, and aged them: it put a vacancy (neutral, and +2) or a proton at each O, or a hydride beside each metal atom, relaxed, undid that and relaxed again, and kept any form that was over 0.04 eV lower with no O–O or metal–metal bond. A wider search can still find lower ones. A sputtered or ALD film isn't made so, and its structure may differ.", "known_errors": "An initial-state shift can have the wrong sign beside a defect: in our first 450 or so defects, r²SCAN's hole added 0.4 to 1.0 eV at a hydroxyl, and took 0.3 to 1.0 eV from a metal with trapped electrons, 0.2 ± 0.1 from a hydride's metal and 0.1 ± 0.2 from an O beside a vacancy. Beside a charged defect that was alone, with no free carriers, the shifts would be roughly 0.2 eV higher for each positive charge and lower for each negative one, which can be 100% of them, and that isn't added. The few drawn atoms leave the zero of the shifts with a hole unsure by about 0.04 eV, or 8% of a shift of 0.5 eV. In five defects' cells, a cutoff of 600 eV or four k-points moved r²SCAN's shifts by at most 0.01 eV, or 2% of their mean size. Between gases, such shifts were within about 5% of those of PySCF with all electrons, though each metal had only two or three gases. No larger cell was tried, and no second code has repeated a film.", "lab_check": "Against hydroxyls' measured O 1s shifts in eight crystalline hydroxides and oxyhydroxides, r²SCAN's were 14% (0.16 eV) off on average, mostly too small, which passes our bar of 25%. LAK's and HSE06's were 12% off. In amorphous InGaZnO₄, ZnGa₂O₄ and ZnAl₂O₄, seven separations of O 1s from a metal's line, less the same in that metal's own oxide, were 92% (0.23 eV) off in r²SCAN, which misses that bar, though the sources themselves scatter by 0.1 to 0.3 eV. The shifts of metal–metal bonds in GaSe and InSe had the right sign and were 33% too small, but are too few for a test. No shift at a vacancy or a hydride was checked.", "series": "XPS shifts: added H atoms in amorphous In–Zn oxide (In:Zn = 1:1)", "cell": {"name": "cell 3, site 90", "atoms_with_no_defect": "In36 Zn36 O90", "side_Å": 12.68, "film's_density_g/cm³": 6.32}, "charge": "−1", "hydrogen_is": "a hydroxyl", "atoms_within_4_Å_of_the_defect_or_described_below,_by_their_numbers_in_this_cell,_xyz_in_Å": "H 162: 0.00 0.00 0.00; O 92: -0.44 -0.07 0.86; O 90: 0.46 1.24 -1.23; Zn 64: -0.72 1.98 0.43; O 88: -0.05 -2.21 -0.52; Zn 66: -1.04 0.20 -2.19; In 31: -1.89 -1.66 0.43; In 0: 1.01 -1.87 1.51; O 144: 2.26 -0.13 1.40; In 34: 2.47 0.50 -0.91; O 130: -2.53 -0.71 -1.36; O 131: -0.51 1.90 2.42; Zn 46: 1.38 1.27 2.59; O 143: -2.52 1.99 -0.43; O 81: 2.56 -1.53 -1.47; O 129: -0.93 -2.27 2.25; Zn 58: -2.22 0.81 2.50; In 32: 0.91 -2.32 -2.47; O 86: 0.46 3.56 0.28; O 102: 0.10 -0.79 -3.56; O 117: -3.39 -0.43 1.33; Zn 69: 0.37 3.27 -1.70; In 18: 0.04 0.35 4.97; In 15: 2.97 0.05 5.14", "about_this_form": ["Its H is bonded as at charge +1, and metals nearby trap the two further electrons. Except in Ga-rich films with no In, such forms nearly always lie over their site's form at +1 in HSE06, even with the Fermi level at the conduction edge.", "The film doesn't go back once this defect is undone, so its changes include a lasting rearrangement."], "atoms": [{"line": "O 1s of atom 92", "is": "a hydroxyl's O", "neighbours_(and_how_many_O_each_metal_has)": "Zn at 2.11 Å (5 O), In at 2.19 Å (6 O), In at 2.40 Å (6 O); H at 0.972 Å", "from_the_defect_Å": 0.97, "in_the_perfect_film": "Zn at 1.93 Å (4 O), In at 2.04 Å (5 O), In at 2.08 Å (5 O)", "moved_from_there_Å": 3.68, "initial-state_shift_in_r²SCAN_eV": -0.21, "of_which_the_change_from_the_perfect_film_eV": -0.12, "shift_with_the_hole_eV": {"r²SCAN": 0.46, "LAK": 0.57, "HSE06": 0.46}}, {"line": "In 3d of atom 18", "is": "a metal with a share of the trapped electrons", "neighbours": "O at 2.09, 2.13, 2.22 and 2.39 Å; nearest metal Zn at 2.88 Å", "from_the_defect_Å": 4.98, "in_the_perfect_film": "O at 2.04, 2.05, 2.09, 2.18 and 2.34 Å; nearest metal Zn at 3.18 Å", "moved_from_there_Å": 0.2, "s_electrons_gained_in_r²SCAN": 0.07, "initial-state_shift_in_r²SCAN_eV": 0.25, "of_which_the_change_from_the_perfect_film_eV": 0.59, "shift_with_the_hole_eV": {"r²SCAN": -0.23, "LAK": -0.3, "HSE06": -0.29}}, {"line": "In 3d of atom 15", "is": "a metal with a share of the trapped electrons", "neighbours": "O at 2.12, 2.15, 2.20 and 2.33 Å; nearest metal In at 2.95 Å", "from_the_defect_Å": 5.94, "in_the_perfect_film": "O at 2.08, 2.11, 2.13, 2.19 and 2.27 Å; nearest metal Zn at 3.00 Å", "moved_from_there_Å": 0.26, "s_electrons_gained_in_r²SCAN": 0.07, "initial-state_shift_in_r²SCAN_eV": 0.47, "of_which_the_change_from_the_perfect_film_eV": 0.49, "shift_with_the_hole_eV": {"r²SCAN": -0.03, "LAK": -0.08, "HSE06": -0.06}}], "other_atoms_within_4_Å": {"columns": "the atom (and its neighbours), its distance from the defect in Å, its initial-state shift in r²SCAN, and the change in that from the perfect film, in eV", "rows": ["O 90 (InZn3) 1.80 -0.22 -0.13", "Zn 64 (5 O, was 4 O) 2.14 -0.25 -0.23", "O 88 (In4) 2.27 -0.57 -0.41", "Zn 66 (4 O) 2.43 -0.11 0.14", "In 31 (6 O, was 5 O) 2.55 -0.67 -0.43", "In 0 (6 O, was 5 O) 2.61 0.37 0.06", "O 144 (In3Zn) 2.66 0.51 -0.02", "In 34 (6 O) 2.68 0.18 0.13", "O 130 (In2Zn2) 2.96 -0.08 -0.10", "O 131 (Zn4) 3.12 -0.11 -0.43", "Zn 46 (3 O, was 4 O) 3.21 0.91 0.85", "O 143 (InZn3) 3.24 -0.07 -0.12", "O 81 (In3, was In3Zn) 3.32 -0.22 -0.54", "O 129 (In2Zn2, was In2Zn) 3.33 -0.75 -0.22", "Zn 58 (4 O) 3.44 -0.21 0.00", "In 32 (5 O) 3.51 -0.35 -0.15", "O 86 (InZn3) 3.60 -0.33 0.06", "O 102 (In3Zn) 3.65 -0.09 -0.02", "O 117 (InZn3) 3.66 -0.01 -0.18", "Zn 69 (4 O) 3.70 0.10 -0.08"]}, "initial-state_shifts_in_r²SCAN_of_the_cell's_89_O_other_than_a_hydroxyl's": {"mean_change_from_the_perfect_film_of_the_11_within_4_Å_eV": -0.19, "greatest_eV": {"here": 0.85, "at_the_same_sites_in_the_perfect_film": 0.82}, "number_over_+0.8_eV": {"here": 1, "at_the_same_sites_in_the_perfect_film": 1}}, "rough_addition_to_the_shifts_beside_the_defect_if_it_were_alone,_with_no_background_or_free_carriers,_as_a_point_charge_in_the_film's_calculated_static_permittivity_eV": -0.19, "mean_seconds_for_one_hole_on_16_vCPUs,_with_the_last_two_starting_from_r²SCAN's_orbitals": {"the start in PBEsol": 161, "r²SCAN": 362, "LAK": 363, "HSE06": 1754}, "run_times": ["r²SCAN ground state, with core levels and field gradients, in VASP, 2 runs (162 to 163 atoms): 647 to 1,035 s each on 16 vCPUs (AMD EPYC, Intel Xeon).", "single points with a core hole in r²SCAN, then LAK, then HSE06, in VASP, 3 runs (163 atoms): 2,526 to 2,844 s each on 16 vCPUs (AMD EPYC).", "LAK ground state, with core levels and field gradients, in VASP (163 atoms): 630 s on 16 vCPUs (Intel Xeon).", "HSE06 ground state, with core levels and field gradients, in VASP (163 atoms): 3,257 s on 16 vCPUs (Intel Xeon)."]}